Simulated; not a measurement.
{"formula": "Cu3Si", "space_group": "Pmmn", "property": "orbital make-up of the electronic states", "method": {"name": "r²SCAN, with Löwdin's projections of the states", "program": "our DFT code", "known_error": "In our tests on 61 crystals, our DFT code and VASP agreed within 0.05 eV on a centre and 1 point on a share nine times in ten, but another choice of orbitals often changes a share by 10 to 60% of itself, and typically moves a centre by 0.1 eV, or by 0.3 for an early metal's d and 0.7 for a metal's p."}, "notes": ["Our DFT code projects the states on free atoms' orbitals, made orthogonal by Löwdin's method, and our own script averages over energy, so counts and shares are approximate.", "A shell's centre is the mean energy of the middle 80% of its filled states, over all its element's atoms, and its marks are the means around their 10% and 90% points. Its count includes its share of the bonds, so a formally empty shell has one too.", "Energies are from the Fermi level, and states are counted down to −12 eV, or −17 for Si 3p. A shell may have gaps between its marks, so its centre is a mean and needn't be a level. Weight in a distant band can pull a mark far out, and the centre too.", "Densities of states are of both spins, and are converged to about 5%, except beside narrow peaks and in dips. Those at the Fermi level are averaged over about 0.1 eV, so beside a steep edge they take in its tail.", "The rest of the states lies in shells that aren't named, such as most elements' outer s, or in no orbital, as between the atoms. Most metals' empty p shells aren't projected on, so their neighbours' counts and shares take in part of that weight."], "structure": {"origin_choice": 2, "cell": {"a": 4.083, "b": 5.134, "c": 4.44}, "sites": [["Cu", "2a", 0.25, 0.25, 0.1528], ["Cu", "4e", 0.25, 0.0008, 0.666], ["Si", "2b", 0.25, 0.75, 0.1816]], "relaxed_in": "r²SCAN", "starting_structure": "a calculated one from the Alexandria database"}, "values": {"filled_shells": {"Cu 3d": {"electrons_per_atom": 9.7, "centre_eV": -3.71, "lower_mark_eV": -5.3, "upper_mark_eV": -2.4}, "Si 3p": {"electrons_per_atom": 3.5, "centre_eV": -4.56, "lower_mark_eV": -7.6, "upper_mark_eV": -0.8}}, "states_at_the_fermi_level_per_eV_per_atom": 0.24, "mean_states_per_eV_per_atom_in_ranges_from_the_fermi_level": {"−1.5 to 0 eV": 0.33, "−0.3 to 0 eV": 0.26, "0 to 0.3 eV": 0.24, "0 to 1.5 eV": 0.18}, "shares_at_the_fermi_level_percent": {"Si 3p": 42, "Cu 3d": 30, "the rest": 28}, "states_at_the_fermi_level_per_eV_per_atom_of_its_element": {"Cu 3d": 0.097, "Si 3p": 0.41}}, "ground_state": {"method": "r²SCAN", "program": "our DFT code", "energy_above_hull_meV_per_atom": 12, "magnetic_order": "none"}, "notes_on_the_results": {"notes": ["Within 1.5 eV of the Fermi level the density of states, per eV and atom and averaged over about 0.1 eV, is highest (0.42) at the lower end of that range. Within 1.5 eV of the Fermi level it is lowest (0.11) at +1.30 eV."]}, "run_times": {"this_property": ["Our DFT code, r²SCAN single point with density of states (8 atoms, 504 k-points, 3,120-point k-mesh for the density of states): 15 s on 16 vCPUs (AMD EPYC)."]}}